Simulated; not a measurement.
{"formula": "Li6CaCl8", "space_group": "Fm-3m", "property": "orbital make-up of the electronic states", "method": {"name": "r²SCAN, with Löwdin's projections of the states", "program": "our DFT code", "known_error": "In our tests on 61 crystals, our DFT code and VASP agreed within 0.05 eV on a centre and 1 point on a share nine times in ten, but another choice of orbitals often changes a share by 10 to 60% of itself, and typically moves a centre by 0.1 eV, or by 0.3 for an early metal's d and 0.7 for a metal's p."}, "notes": ["Our DFT code projects the states on free atoms' orbitals, made orthogonal by Löwdin's method, and our own script averages over energy, so counts and shares are approximate.", "A shell's centre is the mean energy of the middle 80% of its filled states, over all its element's atoms, and its marks are the means around their 10% and 90% points. Its count includes its share of the bonds, so a formally empty shell has one too.", "Energies are from the valence-band top, and states are counted down to −17 eV. A shell may have gaps between its marks, so its centre is a mean and needn't be a level. Weight in a distant band can pull a mark far out, and the centre too.", "The shares of the highest filled and the lowest empty state are means over any states that are degenerate with them. Those within 0.3 eV can differ, since a flatter band nearby can outweigh that state.", "The rest of the states lies in shells that aren't named, such as most elements' outer s, or in no orbital, as between the atoms. At the lowest empty state it is so large that the named shells are a poor description. Most metals' empty p shells aren't projected on, so their neighbours' counts and shares take in part of that weight.", "The empty d shell of Ca is projected on for the shares, and not for the counts.", "The d shell of Ca is wide enough to take in part of the neighbours' states, so its weight in the filled states can be too high.", "The remaining notes are on the crystal's structure and ground state.", "The gap of a halide in r²SCAN is typically 25 to 35% too narrow, by our tests."], "structure": {"cell": {"a": 10.447}, "sites": [["Li", "24d", 0, 0.25, 0.25], ["Ca", "4a", 0, 0, 0], ["Cl", "8c", 0.25, 0.25, 0.25], ["Cl", "24e", 0.2545, 0, 0]], "relaxed_in": "r²SCAN", "starting_structure": "a calculated one from the Alexandria database"}, "values": {"filled_shells": {"Cl 3p": {"electrons_per_atom": 5.7, "centre_eV": -1.17, "lower_mark_eV": -2.3, "upper_mark_eV": -0.3}}, "shares_within_0.3_eV_of_the_valence_band_top_percent": {"Cl 3p": 99, "the rest": 1}, "shares_within_0.3_eV_of_the_conduction_band_bottom_percent": {"Ca 3d": 75, "Cl 3p": 5, "the rest": 20}, "shares_of_the_highest_filled_state_percent": {"Cl 3p": 99, "the rest": 1}, "shares_of_the_lowest_empty_state_percent": {"the rest": 100}}, "ground_state": {"method": "r²SCAN", "program": "our DFT code", "energy_above_hull_meV_per_atom": 34, "magnetic_order": "none"}, "run_times": {"this_property": ["Our DFT code, r²SCAN single point with density of states, 2 runs (15 atoms, 4×4×4 k-mesh, 9×9×9 k-mesh for the density of states): 8 to 10 s each on 16 vCPUs (Intel Xeon).", "Of these, the runs added for the analysis of the shells (methods run: r²SCAN) used 2.1 vCPU-minutes.", "Of these, the runs added for the analysis of the band edges (methods run: r²SCAN) used 2.7 vCPU-minutes.", "A calculation may also rest on runs that weren't added for it."]}}